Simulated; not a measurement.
{"formula": "BaMg3Ag2", "space_group": "C2/m", "property": "orbital make-up of the electronic states", "method": {"name": "r²SCAN, with Löwdin's projections of the states", "program": "our DFT code", "known_error": "In our tests on 61 crystals, our DFT code and VASP agreed within 0.05 eV on a centre and 1 point on a share nine times in ten, but another choice of orbitals often changes a share by 10 to 60% of itself, and typically moves a centre by 0.1 eV, or by 0.3 for an early metal's d and 0.7 for a metal's p."}, "notes": ["Our DFT code projects the states on free atoms' orbitals, made orthogonal by Löwdin's method, and our own script averages over energy, so counts and shares are approximate.", "A shell's centre is the mean energy of the middle 80% of its filled states, over all its element's atoms, and its marks are the means around their 10% and 90% points. Its count includes its share of the bonds, so a formally empty shell has one too.", "Energies are from the Fermi level, and states are counted down to −12 eV, or −17 for Ba 5p. A shell may have gaps between its marks, so its centre is a mean and needn't be a level. Weight in a distant band can pull a mark far out, and the centre too.", "Densities of states are of both spins, and are converged to about 5%, except beside narrow peaks and in dips. Those at the Fermi level are averaged over about 0.1 eV, so beside a steep edge they take in its tail.", "The empty d shell of Ba is projected on for the shares, and not for the counts.", "The d shell of Ba is wide enough to take in part of the neighbours' states, so its weight at the Fermi level can be too high.", "These states are calculated without spin–orbit coupling, which would split Ba 5p."], "caution": "Some of these results are doubtful; see the notes after them.", "values": {"filled_shells": {"Ba 5p": {"electrons_per_atom": 6.0, "centre_eV": -14.18, "lower_mark_eV": -14.3, "upper_mark_eV": -14.1}, "Ag 4d": {"electrons_per_atom": 9.9, "centre_eV": -5.19, "lower_mark_eV": -5.5, "upper_mark_eV": -4.8}}, "states_at_the_fermi_level_per_eV_per_atom": 0.5, "mean_states_per_eV_per_atom_in_ranges_from_the_fermi_level": {"−1.5 to 0 eV": 0.41, "−0.3 to 0 eV": 0.47, "0 to 0.3 eV": 0.67, "0 to 1.5 eV": 0.56}, "shares_at_the_fermi_level_percent": {"Ba 5d": 32, "Ag 4d": 2, "the rest": 65}, "states_at_the_fermi_level_per_eV_per_atom_of_its_element": {"Ba 5d": 0.97, "Ag 4d": 0.03}}, "structure": {"cell": {"a": 17.292, "b": 4.596, "c": 8.863, "beta": 115.69}, "sites": [["Ba", "4i", 0.1502, 0, 0.0698], ["Mg", "4i", 0.0369, 0, 0.367], ["Mg", "4i", 0.3175, 0, 0.5523], ["Mg", "4i", 0.4079, 0, 0.3296], ["Ag", "4i", 0.1858, 0, 0.6608], ["Ag", "4i", 0.4819, 0, 0.8296]], "relaxed_in": "r²SCAN", "starting_structure": "a calculated one from the Alexandria database"}, "ground_state": {"method": "r²SCAN", "program": "our DFT code", "energy_above_hull_meV_per_atom": 33, "magnetic_order": "none"}, "notes_on_the_results": {"notes": ["Within 1.5 eV of the Fermi level the density of states, per eV and atom and averaged over about 0.1 eV, is highest (0.72) at +0.25 eV. It stays above half of that from −1.03 to +1.43 eV. Within 1.5 eV of the Fermi level it is lowest (0.33) at the upper end of that range.", "The rest of the states lies in shells that aren't named, such as most elements' outer s, or in no orbital, as between the atoms. At the Fermi level it is so large that the named shells are a poor description. Most metals' empty p shells aren't projected on, so their neighbours' counts and shares take in part of that weight.", "The remaining notes are on the crystal's structure and ground state.", "Another structure of this formula, one from Alexandria in space group P6/mmm, lies 26 meV per atom below the crystal."]}, "run_times": {"this_property": ["Our DFT code, r²SCAN single point with density of states, 2 runs (12 atoms, 320 k-points, 2,025-point k-mesh for the density of states): 69 s to 1.8 min each on 16 vCPUs.", "Of these, the runs added for the analysis of the shells (methods run: r²SCAN) used 28 vCPU-minutes.", "Of these, the runs added for the analysis of the Fermi level (methods run: r²SCAN) used 18 vCPU-minutes.", "A calculation may also rest on runs that weren't added for it."]}}